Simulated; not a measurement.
{"formula": "K3UF7", "space_group": "I4_1/a", "property": "Bader charges", "method": {"name": "r²SCAN+U (U = 1 eV on uranium), with Bader's analysis of the density", "program": "our DFT code", "known_error": "In our tests on over 100 crystals, our DFT code's and VASP's mean charges of an element differed by 0.01 e in the median, and by about 0.3 e at most, in perchlorates, where our DFT code's match a calculation with all the electrons."}, "notes": ["A Bader charge is not an oxidation state: in a salt it's usually smaller, and in an alloy it also counts how the atoms share the space.", "Our own script averages the atoms' charges, and gives any maximum of the density on a bond between two like atoms of a non-metal or metalloid to those atoms.", "The values leave out spin–orbit coupling.", "The remaining notes are on the crystal's structure and ground state.", "The ground state's moments on uranium are the spins alone, without the orbital moments that spin–orbit coupling brings. The real moments on uranium, and their order, may be quite different, or they may vanish.", "In our tests on UO₂, CeO₂ and CeF₃, the gap in r²SCAN+U was about 1 to 3 eV too narrow (against the measured gaps in Chen and Kaltsoyannis, J. Phys. Chem. C 126, 11426, 2022; Lukens et al., Chemical Science, 2023; and Itoh et al., Journal of Luminescence, 2009).", "With spin–orbit coupling a gap in r²SCAN+U is usually too narrow, so it needn't be nearer the real one than the gap without.", "r²SCAN+U can choose the wrong magnetic order, or give one to a crystal that really has none."], "caution": "The crystal's structure or ground state is in some doubt; see the notes after the results.", "values": {"mean_charges_e": {"K": 0.9, "U": 2.84, "F": -0.79}, "mean_basin_volumes_Å3": {"K": 19.5, "U": 16.5, "F": 16.7}}, "structure": {"origin_choice": 2, "cell": {"a": 9.22, "c": 18.077}, "sites": [["K", "4a", 0, 0.25, 0.125], ["K", "4b", 0, 0.25, 0.625], ["K", "16f", 0.2162, 0.0064, 0.4861], ["U", "8e", 0, 0.25, 0.3543], ["F", "8e", 0, 0.25, 0.4797], ["F", "16f", 0.0077, 0.3947, 0.2541], ["F", "16f", 0.0717, 0.4779, 0.3918], ["F", "16f", 0.0725, 0.4744, 0.8975]], "relaxed_in": "r²SCAN+U (U = 1 eV on uranium)", "starting_structure": "a measured one from the Crystallography Open Database"}, "ground_state": {"method": "r²SCAN+U", "program": "our DFT code", "energy_above_hull_meV_per_atom": 20, "magnetic_order": "ferromagnetic", "kind_of_order_is_decided_in_this_method": false}, "notes_on_the_results": {"notes": ["The remaining notes are on the crystal's structure and ground state.", "The magnetic order is undecided, since the lowest states are too close to rank with confidence.", "The ground state's band edges weren't searched for again with spin–orbit coupling, so its gap with that may be too wide."]}, "run_times": {"this_property": ["Our DFT code, r²SCAN+U single point with Bader charges (44 atoms, 4×4×4 k-mesh, spin-polarised): 1.8 min on 16 vCPUs (AMD EPYC)."]}}